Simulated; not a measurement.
{"formula": "Sc2MoFe5B2", "space_group": "P4/mbm", "property": "relaxed structure and formation energy", "method": {"name": "r²SCAN", "program": "dft", "known_error": "On magnetic metals in our tests, it missed measured formation enthalpies by 0.08 eV per atom and volumes by 2% on average. Its competing phases and elements may have used any of our builds. Put on one zero, their energies agreed within 0.13 meV per atom in nine of ten, but about one magnetic run in fifty ended in another state."}, "notes": ["A learned potential took the relaxation's first steps, and DFT finished it. No distortion of lower symmetry was looked for, except any that an order of spins or orbitals brings, so the crystal may be unstable against one.", "The hull is built from a list of measured and predicted phases of these elements, in the same method. Most of those were relaxed by a learned potential and then loosely by DFT, which in a few left the potential's cell as it was.", "In our tests the cohesive energies of 22 transition metals missed by 0.4 eV per atom on average, and a compound carries its elements' errors in proportion.", "The states at the Fermi level are averaged over about 0.1 eV.", "A label such as Fe1 counts that element's sites, in the structure's order.", "Our list of phases has no other structure of this formula, so none was compared.", "r²SCAN puts the magnetic metals Cr, Fe and Co too low in energy beside many of their compounds, so one that has been made can seem unstable, most of all where that element is among its competing phases. In our tests, the formation energies of CoSb, Co₂P, Zr₂Co, HfCo₂, FeGe, FeSi and Cr₃Si lay about 0.1 to 0.2 eV per atom above measured ones, but those of Pt's alloys with Cr or Fe (CrPt₃, FePt, FePt₃ and Fe₃Pt) lay about as far below.", "r²SCAN can give a metal moments that are too large, or that the real one lacks, and can choose the wrong order."], "values": {"formation_energy_eV_per_atom": -0.127, "energy_above_hull_meV_per_atom": 206, "cohesive_energy_eV_per_atom": 5.07, "band_gap_eV": 0.0, "states_at_fermi_level_per_eV_per_atom": 0.75, "unenhanced_sommerfeld_coefficient_mJ_per_K2_per_mol_of_atoms": 1.76, "density_g_per_cm3": 6.58, "volume_Å3_per_atom": 12.28, "magnetic_order": "antiferromagnetic", "kind_of_order_is_decided_in_this_method": true, "net_moment_μB_per_formula_unit": 0.0, "dimensions_of_bonding": 3, "is_polar": false, "nearest_neighbours_Å": {"Fe–B": 2.13, "Mo–Fe": 2.57, "Sc–B": 2.66}, "neighbours": {"Sc": "3 B (1 at 2.66 and 2 at 2.71 Å), 10 Fe (2 at 2.69, 4 at 2.81 and 4 at 2.82 Å), 2 Sc at 2.97 Å and 2 Mo at 3.36 Å", "Mo": "8 Fe at 2.57 Å, 2 Mo at 2.97 Å and 4 Sc at 3.36 Å", "Fe1": "4 B at 2.13 Å, 4 Fe at 2.61 Å and 4 Sc at 2.69 Å", "Fe2": "2 B at 2.14 Å (88° apart), 2 Mo at 2.57 Å, 2 Fe at 2.61 and 2.74 Å and 4 Sc (2 at 2.81 and 2 at 2.82 Å)", "B": "6 Fe (2 at 2.13 and 4 at 2.14 Å) and 3 Sc (1 at 2.66 and 2 at 2.71 Å)"}, "lowest_mixture_of_other_formulas": [{"formula": "Sc6Fe23", "space_group": "Fm-3m", "share_of_atoms": 0.615, "formation_energy_eV_per_atom": -0.105, "structure_is_by_analogy": true}, {"formula": "Sc2MoB6", "space_group": "R-3m", "share_of_atoms": 0.3, "formation_energy_eV_per_atom": -0.885, "structure_is_from": "our own calculations"}, {"formula": "Mo", "share_of_atoms": 0.067}, {"formula": "ScFe2", "space_group": "Fd-3m", "share_of_atoms": 0.018, "formation_energy_eV_per_atom": -0.164, "structure_is_from": "the Materials Project"}], "energy_above_that_mixture_meV_per_atom": 206}, "structure": {"cell": {"a": 9.087, "c": 2.975}, "sites": [["Sc", "4g", 0.1744, 0.6744, 0], ["Mo", "2a", 0, 0, 0], ["Fe", "2c", 0, 0.5, 0.5], ["Fe", "8j", 0.0659, 0.2208, 0.5], ["B", "4g", 0.3812, 0.8812, 0]], "relaxed_in": "r²SCAN", "before_relaxation": {"source": "a calculated one from the Alexandria database", "space_group": "P4/mbm", "cell": {"a": 8.895, "c": 2.922}, "sites": [["Sc", "4g", 0.1753, 0.6753, 0], ["Mo", "2a", 0, 0, 0], ["Fe", "2c", 0, 0.5, 0.5], ["Fe", "8j", 0.0683, 0.2194, 0.5], ["B", "4g", 0.3811, 0.8811, 0]]}}, "notes_on_the_results": {"notes": ["The formation energy is relative to hcp Sc (ferromagnetic in r²SCAN, unlike the real metal; the moments lower that metal by about 40 meV per Sc atom), bcc Mo, ferromagnetic bcc Fe and α-rhombohedral B."]}, "run_times": {"relaxation_and_ground_state": ["The learned potential PET-OMat, first guess at the structure, which DFT may not use (20 atoms): 6 s on 4 vCPUs (Intel Xeon).", "r²SCAN single point, 3 runs (20 atoms): from 19 s to 92 s (both of those: 40 k-points, spin-polarised) on 4 vCPUs (Intel Xeon), summing to 2.2 min.", "r²SCAN single point, 92 runs (spin-polarised): from 18 s to 6.5 min (both of those: 20 atoms, 224 k-points, light settings) on 16 vCPUs, summing to 3.0 h.", "r²SCAN relaxation, 10 runs (spin-polarised): from 36 s (20 atoms, 144 k-points, 6 steps) to 4.3 min (20 atoms, 162 k-points, 11 steps) on 16 vCPUs, summing to 19 min.", "r²SCAN single point, 5 runs (20 atoms, 224 k-points, spin-polarised, light settings): 9.0 to 14 min each on 32 vCPUs (Intel Xeon), summing to 55 min.", "r²SCAN single point, 4 runs (20 atoms, spin-polarised, light settings): from 37 s to 53 s (both of those: 180 k-points) on 16 vCPUs (Intel Xeon), summing to 2.9 min.", "r²SCAN single point with band energies (40 atoms, 180 k-points, bands at 72 k-points, spin-polarised): 3.2 min on 16 vCPUs (Intel Xeon).", "Together these used 84 vCPU-hours."]}}